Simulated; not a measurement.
{"formula": "CrMnGa", "space_group": "I4mm", "property": "altermagnetism and spin splitting", "method": {"name": "r²SCAN", "program": "dft", "known_error": "Its classing of a given order agreed with a second analysis for all 137 antiferromagnets in our tests, so it is as sure as the calculated order and structure."}, "notes": ["In the calculated order, spins are opposed in all of the Cr–Mn pairs at 2.62 Å and in none at 2.96 Å. The real crystal's pattern can be another.", "The remaining notes are on the crystal's structure and ground state.", "r²SCAN puts the magnetic metals Cr, Fe and Co too low in energy beside many of their compounds, so one that has been made can seem unstable, most of all where that element is among its competing phases.", "r²SCAN can give a metal moments that are too large, or that the real one lacks, and can choose the wrong order.", "r²SCAN's large moments on Cr or Mn made several metals' volumes over 5% too large in our tests."], "structure": {"cell": {"a": 3.14, "c": 8.69}, "sites": [["Cr", "2a", 0, 0, 0], ["Mn", "2a", 0, 0, 0.3407], ["Ga", "2a", 0, 0, 0.6731]], "relaxed_in": "r²SCAN", "starting_structure": "a calculated one from the Alexandria database"}, "values": {"is_altermagnet": false, "largest_spin_moment_within_a_sphere_μB": 3.5}, "ground_state": {"method": "r²SCAN", "program": "dft", "energy_above_hull_meV_per_atom": 45, "magnetic_order": "antiferromagnetic"}, "notes_on_the_results": {"notes": ["It isn't an altermagnet, since a translation takes one spin's atoms to the other's, which makes the two spins' bands the same at every k-point. None of the orders that were searched is one."]}}